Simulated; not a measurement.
{"formula": "La2AgInTe5", "space_group": "Cmc2_1", "property": "Bader charges", "method": {"name": "r²SCAN+rVV10, with Bader's analysis of the density", "program": "our DFT code", "known_error": "In our tests on over 100 crystals, our DFT code's and VASP's mean charges of an element differed by 0.01 e in the median, and by about 0.3 e at most, in perchlorates, where our DFT code's match a calculation with all the electrons."}, "notes": ["Sites are numbered by element in the order of the structure's list, and are given only where an element's atoms differ by 0.05 e or more.", "A Bader charge is not an oxidation state: in a salt it's usually smaller, and in an alloy it also counts how the atoms share the space.", "Our own script averages the atoms' charges, and gives any maximum of the density on a bond between two like atoms of a non-metal or metalloid to those atoms.", "The values leave out spin–orbit coupling.", "The remaining notes are on the crystal's structure and ground state.", "r²SCAN+rVV10 puts Cu's and Ag's filled d levels too high, so such a compound's gap is typically 0.6 to 1.1 eV too narrow, and can close."], "structure": {"cell": {"a": 4.433, "b": 19.508, "c": 12.926}, "sites": [["Ag", "4a", 0, 0.226, 0], ["La", "4a", 0, 0.1202, 0.279], ["La", "4a", 0, 0.1243, 0.658], ["In", "4a", 0, 0.4103, 0.4492], ["Te", "4a", 0, 0.0353, 0.0525], ["Te", "4a", 0, 0.298, 0.6387], ["Te", "4a", 0, 0.2988, 0.3139], ["Te", "4a", 0, 0.3657, 0.97], ["Te", "4a", 0, 0.49, 0.2591]], "relaxed_in": "r²SCAN+rVV10", "starting_structure": "a calculated one from the Alexandria database"}, "values": {"mean_charges_e": {"Ag": 0.2, "La": 1.73, "In": 0.82, "Te": -0.9}, "charges_of_unlike_sites_e": {"Te1": -0.7, "Te2": -0.91, "Te3": -0.85, "Te4": -1.02, "Te5": -1.01}, "mean_basin_volumes_Å3": {"Ag": 21.6, "La": 23.6, "In": 20.9, "Te": 38.0}}, "ground_state": {"method": "r²SCAN+rVV10", "program": "our DFT code", "energy_above_hull_meV_per_atom": 49, "magnetic_order": "none"}, "run_times": {"this_property": ["Our DFT code, r²SCAN+rVV10 single point with Bader charges (18 atoms, 80 k-points): 37 s on 16 vCPUs (AMD EPYC)."]}}